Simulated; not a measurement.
{"formula": "BaGa2Te2S2", "space_group": "Cccm", "property": "dielectric response", "method": {"name": "r²SCAN perturbation theory for the field, and r²SCAN+rVV10 finite displacements for the vibrations, at 0 K", "program": "dft", "known_error": "In our tests against measurements, in r²SCAN, electronic permittivities of main-group and closed-shell compounds were typically 4% too high (65 crystals), and static ones under 20 were 4% off (85, mostly measured at room temperature)."}, "notes": ["The indices and the reflectance, at normal incidence, hold well below the gap and above the vibrations, and the polarisability is by Clausius and Mossotti's relation. A single permittivity is a mean over directions, and the single index and the reflectance follow from the mean electronic permittivity. The principal indices are listed lowest first, and the birefringence is their spread.", "Tensors have x along a and y in the plane of a and b, and a Born tensor is that of the atom at its site's listed position, with a row for each direction of the field.", "The listed frequencies are harmonic, at Γ and transverse, with each degenerate set given once. Stability away from Γ wasn't calculated.", "The values leave out spin–orbit coupling.", "The remaining notes are on the crystal's structure and ground state.", "The gap in r²SCAN+rVV10 is typically 20 to 30% too narrow, by our tests."], "values": {"static_permittivity": 10.6, "electronic_permittivity": 5.97, "ionic_permittivity": 4.62, "refractive_index": 2.44, "principal_refractive_indices": [2.124, 2.551, 2.624], "birefringence": 0.501, "reflectance_below_the_gap": 0.176, "electronic_polarisability_Å3_per_formula_unit": 32.2, "static_permittivity_tensor": [[12.5, 0, 0], [0, 7.36, 0], [0, 0, 11.9]], "electronic_permittivity_tensor": [[6.89, 0, 0], [0, 4.51, 0], [0, 0, 6.51]], "born_charges_e": [{"site": "Ba", "mean": 2.69, "tensor": [[1.95, 0, 0], [0, 3.36, 0], [0, 0, 2.77]]}, {"site": "Ga", "mean": 2.58, "tensor": [[3.76, 0.23, 0], [0.05, 1.45, 0], [0, 0, 2.54]]}, {"site": "Te", "mean": -1.68, "tensor": [[-1.81, -0.31, 0], [-0.34, -1.19, 0], [0, 0, -2.03]]}, {"site": "S", "mean": -2.25, "tensor": [[-2.92, -0.21, 0], [-0.29, -1.94, 0], [0, 0, -1.89]]}], "infrared_active_frequencies_cm-1": [31, 52, 63, 68, 86, 117, 130, 162, 168, 171, 211, 274, 276, 329, 330], "permittivity_that_each_adds": [0.61, 0.15, 0.84, 0.09, 0.24, 0.05, 0.29, 0.33, 0.21, 0.07, 0.63, 0.86, 0.0, 0.05, 0.2], "other_optical_frequencies_cm-1": [24, 35, 61, 62, 74, 76, 100, 105, 107, 127, 132, 134, 145, 146, 158, 175, 181, 226, 232, 242, 279, 280, 352, 357], "highest_polar_longitudinal_frequency_cm-1": 352}, "structure": {"cell": {"a": 6.458, "b": 11.699, "c": 11.446}, "sites": [["Ba", "4a", 0, 0, 0.25], ["Ga", "8l", 0.0193, 0.2616, 0], ["Te", "8k", 0.25, 0.25, 0.3288], ["S", "8l", 0.2288, 0.1003, 0]], "relaxed_in": "r²SCAN+rVV10", "starting_structure": "a calculated one, made by putting other elements into a structure from the Materials Project or the Crystallography Open Database and relaxing it with the learned potential PET-OMat"}, "ground_state": {"method": "r²SCAN+rVV10", "program": "dft", "energy_above_hull_meV_per_atom": 49, "magnetic_order": "none"}, "notes_on_the_results": {"notes": ["Of the 4.62 that the ions add to the mean permittivity, 0.86 comes from the vibration at 274 cm⁻¹ (kinetic energy 72% S and 28% Ga), 0.84 from that at 63 cm⁻¹ (74% Ba and 19% Te) and 0.63 from that at 211 cm⁻¹ (69% Ga and 23% Te). The lowest vibration that adds 0.1 or more is at 31 cm⁻¹ (49% Te, 35% Ba and 11% Ga), and adds 0.61. The polar vibrations' mean frequency, weighted by what each adds and taken over inverse squares, is 67 cm⁻¹.", "The lowest optical vibration's kinetic energy is 58% Ba and 39% Te, and the highest one's 78% S and 21% Ga.", "The structure's symmetry forbids piezoelectricity."]}, "run_times": {"this_property": ["r²SCAN+rVV10 finite-difference Γ-point phonons with their ground state (14 atoms, 48 k-points): 2.1 min on 16 vCPUs (Intel Xeon).", "r²SCAN DFPT permittivity and Born charges with their ground state (14 atoms, 48 k-points, further k-points of its own for the field's response): 74 s on 16 vCPUs (AMD EPYC).", "Together these used 54 vCPU-minutes."]}}